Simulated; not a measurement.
{"formula": "Hf3Rh2Pd2", "space_group": "C2/m", "property": "plasma frequency and Fermi velocity", "method": {"name": "r²SCAN", "program": "The DFT code and BoltzTraP2 26.3.1", "known_error": "In our tests on 28 metals, its plasma frequencies missed the measured ones by 13% in the median and were mostly too high, most of all in the magnets Fe and FeSn, at 1.7 and 2.6 times the measured."}, "notes": ["BoltzTraP2 interpolated the bands from 1453 irreducible k-points. The sums over the Fermi surface are at 300 K, without spin–orbit coupling. The plasma frequency is Drude's, unscreened. All electrons are taken to have one mean free path λ, which isn't calculated. Correlations that make electrons heavier are left out."], "structure": {"cell": {"a": 8.741, "b": 4.091, "c": 6.94, "beta": 104.79}, "sites": [["Hf", "2a", 0, 0, 0], ["Hf", "4i", 0.3927, 0, 0.2889], ["Rh", "4i", 0.304, 0, 0.8756], ["Pd", "4i", 0.1319, 0, 0.4238]], "relaxed_in": "r²SCAN", "starting_structure": "a calculated one from the Alexandria database"}, "values": {"plasma_frequency_eV": 3.22, "rms_fermi_velocity_1e5_m_per_s": 3.73, "resistivity_times_mean_free_path_1e-16_ohm_m2": 19.3, "lowest_plasma_frequency_eV": 2.92, "highest_plasma_frequency_eV": 3.57, "resistivity_times_mean_free_path_along_best_axis_1e-16_ohm_m2": 15.5, "resistivity_times_mean_free_path_along_worst_axis_1e-16_ohm_m2": 24.1}, "ground_state": {"method": "r²SCAN", "program": "dft", "energy_above_hull_meV_per_atom": 93, "magnetic_order": "none"}, "notes_on_the_results": {"notes": ["The plasma frequency is 3.57 eV at 10° from [101], 3.13 along b and 2.92 at 3° from [10−1], with a root mean square of 3.22. On their own k-mesh, these sums have 0.49 states per eV and atom at the Fermi level.", "The resistivity times λ is 15.5 × 10⁻¹⁶ Ω m² at 15° from [101], 20.3 along b and 24.1 at 2° from [10−1], with a harmonic mean of 19.3."]}, "run_times": {"this_property": ["r²SCAN single point with band energies, 5 runs (7 atoms, 400 k-points): from 13 s (bands at 466 k-points) to 22 s (bands at 1,453 k-points) on 16 vCPUs (AMD EPYC), summing to 79 s.", "BoltzTraP2, band interpolation and Boltzmann transport, 3 runs (7 atoms, 4 bands): from 4 s (184 irreducible k-points) to 10 s (1,453 irreducible k-points) on 4 vCPUs (Intel Xeon), summing to 18 s.", "Together these used 22 vCPU-minutes."]}}